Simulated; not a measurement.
{"formula": "In3AlP4", "space_group": "P-43m", "property": "Raman spectrum", "method": {"name": "harmonic modes at Γ, from force constants, Born charges and Raman tensors by perturbation theory in r²SCAN, with Placzek's formula for a powder's areas at 532 nm and 300 K, off resonance", "program": "The DFT code, with our own scripts for the modes, their symmetries and their areas", "known_error": "In our tests on 40 insulators, half of 110 measured Raman lines were met within 1.4%, and nine in ten within 7%; the line of largest area was the one that is measured strongest in 8 of 10 crystals (whose spectra we took from memory), and no efficiency was set against a measured one."}, "notes": ["Strongest means of largest area. Widths aren't calculated, and a narrow line may stand taller.", "Only a few kinds of bond are examined in naming a mode's motion, so it may also stretch others.", "The remaining notes are on the crystal's structure and ground state.", "The gap in r²SCAN is typically 20 to 30% too narrow, by our tests."], "caution": "Some of these results are doubtful; see the notes after them.", "structure": {"cell": {"a": 5.793}, "sites": [["In", "3c", 0, 0.5, 0.5], ["Al", "1a", 0, 0, 0], ["P", "4e", 0.2386, 0.2386, 0.2386]], "relaxed_in": "r²SCAN", "starting_structure": "a calculated one from the Alexandria database"}, "values": {"lines_allowed_by_symmetry": 6, "strongest_line_cm-1": 308, "strongest_line_percent_of_area": 37, "strongest_line_efficiency_1e-9_per_cm_per_sr": 740, "total_efficiency_1e-9_per_cm_per_sr": 2000, "lines": [{"frequency_cm-1": 97, "symmetry": "T2", "area_percent_of_strongest": 77, "kinetic_energy_and_motion": "In 66%, P 19%"}, {"frequency_cm-1": 231, "symmetry": "T2", "area_percent_of_strongest": 2, "kinetic_energy_and_motion": "In 49%, P 28%, Al 23%"}, {"frequency_cm-1": 308, "symmetry": "T2", "area_percent_of_strongest": 100, "kinetic_energy_and_motion": "P 84%, In 15%; stretches In–P"}, {"frequency_cm-1": 331, "symmetry": "E", "area_percent_of_strongest": "<1", "kinetic_energy_and_motion": "P 100%; stretches In–P"}, {"frequency_cm-1": 337, "symmetry": "A1", "area_percent_of_strongest": 88, "kinetic_energy_and_motion": "P 100%"}, {"frequency_cm-1": 394, "symmetry": "T2", "area_percent_of_strongest": 4, "kinetic_energy_and_motion": "Al 56%, P 44%; stretches Al–P"}], "optical_modes_by_where_symmetry_allows_them": {"Raman": "A1 + E", "Raman and infrared": "4T2", "neither Raman nor infrared": "2T1"}, "mean_electronic_permittivity": 8.91}, "ground_state": {"method": "r²SCAN", "program": "dft", "energy_above_hull_meV_per_atom": 9, "magnetic_order": "none"}, "notes_on_the_results": {"notes": ["The line at 337 cm⁻¹ is 88% as strong as the strongest, so a small error could make them change places.", "With a least direct gap of only 1.69 eV in r²SCAN, the Raman strengths are rough, and in our test a gap of 1.2 eV gave ZnO the wrong strongest line. They grow fast as a gap narrows, so any error in the gap shows in them, and a laser of 2.33 eV that is near the real gap, or above it, gives other strengths, by resonance.", "Polar modes are given at their transverse frequencies, with only the Raman area that is scattered within about 15 cm⁻¹ of those. Their longitudinal and oblique waves scatter at other frequencies, up to 418 cm⁻¹, and are left out of the lines, the total and the shares.", "A separate calculation of its harmonic spectrum, by frozen waves, found no imaginary mode at its own wavevectors."]}, "run_times": {"this_property": ["r²SCAN DFPT Γ-point phonons, permittivity and Born charges with their ground state (8 atoms, 5×5×5 k-mesh, further k-points of its own for the field's response): 20 s on 16 vCPUs (AMD EPYC).", "r²SCAN DFPT Raman tensors and χ⁽²⁾ with their ground state (8 atoms, 4×4×4 k-mesh, 7×7×7 k-mesh for the density and further k-points of its own for the field's response): 99 s on 16 vCPUs (AMD EPYC).", "Together these used 32 vCPU-minutes."]}}